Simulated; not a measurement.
{"material": "amorphous Al₀.₈Zr₀.₂O₁.₁₆N₀.₂₉ on 4H-SiC", "family": "amorphous insulators on GaN and silicon carbide", "design": {"channel": "4H-SiC", "host": "Al", "guest": "Zr", "share": 0.2, "nitrogen": 0.2}, "what": "one periodic stack of amorphous Al₀.₈Zr₀.₂O₁.₁₆N₀.₂₉ and 4H-SiC(0001), with two interfaces", "formula": "Al37Zr9C120H24N15O63Si120", "method": "Quenched from the melt with the learned potential PET-MAD, and partly relaxed in r²SCAN with the channel's inner planes held. The barriers use this stack's line-up, HSE06 edges for the channel, and dielectric-dependent PBE0 edges for the vibrating glass. The channel is two mirrored halves, whose backs are capped with hydrogen and face each other across a gap.", "check_against_measurements": {"summary": "Barriers for holes were compared with 18 photoemission values from three groups, mostly of simple oxides on GaN. A change of insulator within one group's values was 0.63 eV off, against 1.03 eV for predicting no change, but among the metal oxides alone it was hardly better than predicting no change. Barriers for electrons failed the same check (1.6 eV off, no better than no change), and oxynitrides, the interface's own dipole and the other properties are unchecked.", "properties": {"barrier for holes": {"bar": "missed, with an error in a change of 0.63 eV, where 0.5 was allowed and predicting no change gives 1.03", "least_change_taken_as_resolved": "0.65 eV"}}, "failed": {"barrier for electrons": "an error in a change of 1.63 eV, against a bar of 0.50 and 1.60 for predicting no change"}}, "known_limit": "Against 12 measured cases on GaN and SiC, ten of this method's conduction edges were within about 0.8 eV, as often high as low. MgO's was about 3 eV too low, and that of an oxide of Al and Ti 1.5 eV too high. So a change in the barrier for electrons between insulators was no better than predicting none.", "caveats": ["By our own rule, a cell is partly crystallised if its cations' strongest Bragg peak is over half a perfect crystal's. Glassy ones have 0.15 to 0.4 of it, and some lie between.", "The hybrid's gaps of these glasses can miss those of real films by about 2 eV either way. Silica's is 9.9 eV against a measured 8.9 (Afanas'ev and Stesmans, 2000), and MgO's barriers on GaN are 2.3 eV for holes and 0.1 for electrons, against a measured 1.2 and 2.8 (Supardan and colleagues, 2019)."], "against_photoemission": "This very pair wasn't compared. In the check's Al₂O₃ on 4H-SiC, the insulator's conduction edge over the channel's valence edge is 0.82 eV below one group's measured value, and the barrier for holes is 0.71 eV above one group's measured value. Nitrogen moves the valence edge, and this design may miss by another amount.", "quench_ps": 13.8, "partly_crystallised": false, "strongest_bragg_peak_of_the_cations": 0.231, "barriers_ev": {"electrons": 0.233, "holes": 2.219}, "r2scan_gap_at_one_k_point_ev": 2.171, "largest_force_left_ev_angstrom": 0.084, "structure_from_learned_potential": {"lattice_angstrom": [[9.228, 5.328, 0.0], [-9.228, 5.328, 0.0], [0.0, 0.0, 45.074]], "sites_fractional": [["Si", 0.9913, 0.5007, 0.6103], ["Si", 0.1629, 0.835, 0.6082], ["Si", 0.0003, 0.0065, 0.6101], ["Si", 0.1663, 0.3335, 0.6069], ["Si", 0.3276, 0.668, 0.6089], ["Si", 0.3287, 0.1683, 0.6064], ["Si", 0.4995, 0.512, 0.6115], ["Si", 0.6684, 0.837, 0.608], ["Si", 0.4954, 0.0005, 0.6075], ["Si", 0.6594, 0.3334, 0.6081], ["Si", 0.8314, 0.6683, 0.6078], ["Si", 0.833, 0.17, 0.6076], ["C", 0.1607, 0.6659, 0.5949], ["C", 0.3312, 0.0018, 0.5934], ["C", 0.1645, 0.1674, 0.5931], ["C", 0.3315, 0.5042, 0.5947], ["C", 0.4974, 0.8342, 0.5953], ["C", 0.4958, 0.3389, 0.595], ["C", 0.6663, 0.6702, 0.5942], ["C", 0.8329, 0.0035, 0.594], ["C", 0.6633, 0.1672, 0.5944], ["C", 0.828, 0.4996, 0.5944], ["C", 0.9978, 0.8366, 0.595], ["C", 0.9991, 0.3377, 0.595], ["Si", 0.165, 0.6657, 0.5527], ["Si", 0.333, 0.0002, 0.5518], ["Si", 0.166, 0.1663, 0.5518], ["Si", 0.3334, 0.5009, 0.5527], ["Si", 0.4995, 0.8333, 0.5525], ["Si", 0.4993, 0.3352, 0.5527], ["Si", 0.6664, 0.6669, 0.5524], ["Si", 0.8336, 0.0004, 0.5524], ["Si", 0.6658, 0.1664, 0.5522], ["Si", 0.8325, 0.4999, 0.5524], ["Si", 0.9994, 0.8341, 0.5527], ["Si", 0.0001, 0.3347, 0.5525], ["C", 0.1667, 0.5, 0.5383], ["C", 0.3333, 0.8333, 0.5383], ["C", 0.1667, 1.0, 0.5383], ["C", 0.3333, 0.3333, 0.5383], ["C", 0.5, 0.6667, 0.5383], ["C", 0.5, 0.1667, 0.5383], ["C", 0.6667, 0.5, 0.5383], ["C", 0.8333, 0.8333, 0.5383], ["C", 0.6667, 1.0, 0.5383], ["C", 0.8333, 0.3333, 0.5383], ["C", 0.0, 0.6667, 0.5383], ["C", 0.0, 0.1667, 0.5383], ["Si", 0.1667, 0.5, 0.4963], ["Si", 0.3333, 0.8333, 0.4963], ["Si", 0.1667, 1.0, 0.4963], ["Si", 0.3333, 0.3333, 0.4963], ["Si", 0.5, 0.6667, 0.4963], ["Si", 0.5, 0.1667, 0.4963], ["Si", 0.6667, 0.5, 0.4963], ["Si", 0.8333, 0.8333, 0.4963], ["Si", 0.6667, 1.0, 0.4963], ["Si", 0.8333, 0.3333, 0.4963], ["Si", 0.0, 0.6667, 0.4963], ["Si", 0.0, 0.1667, 0.4963], ["C", 0.1667, 0.6667, 0.4823], ["C", 0.3333, 0.0, 0.4823], ["C", 0.1667, 0.1667, 0.4823], ["C", 0.3333, 0.5, 0.4823], ["C", 0.5, 0.8333, 0.4823], ["C", 0.5, 0.3333, 0.4823], ["C", 0.6667, 0.6667, 0.4823], ["C", 0.8333, 0.0, 0.4823], ["C", 0.6667, 0.1667, 0.4823], ["C", 0.8333, 0.5, 0.4823], ["C", 0.0, 0.8333, 0.4823], ["C", 0.0, 0.3333, 0.4823], ["Si", 0.1667, 0.6667, 0.4404], ["Si", 0.3333, 0.0, 0.4404], ["Si", 0.1667, 0.1667, 0.4404], ["Si", 0.3333, 0.5, 0.4404], ["Si", 0.5, 0.8333, 0.4404], ["Si", 0.5, 0.3333, 0.4404], ["Si", 0.6667, 0.6667, 0.4404], ["Si", 0.8333, 0.0, 0.4404], ["Si", 0.6667, 0.1667, 0.4404], ["Si", 0.8333, 0.5, 0.4404], ["Si", 0.0, 0.8333, 0.4404], ["Si", 0.0, 0.3333, 0.4404], ["C", 1.0, 0.5, 0.4266], ["C", 0.1667, 0.8333, 0.4266], ["C", 0.0, 0.0, 0.4266], ["C", 0.1667, 0.3333, 0.4266], ["C", 0.3333, 0.6667, 0.4266], ["C", 0.3333, 0.1667, 0.4266], ["C", 0.5, 0.5, 0.4266], ["C", 0.6667, 0.8333, 0.4266], ["C", 0.5, 1.0, 0.4266], ["C", 0.6667, 0.3333, 0.4266], ["C", 0.8333, 0.6667, 0.4266], ["C", 0.8333, 0.1667, 0.4266], ["Si", 1.0, 0.5, 0.3845], ["Si", 0.1667, 0.8333, 0.3845], ["Si", 0.0, 0.0, 0.3845], ["Si", 0.1667, 0.3333, 0.3845], ["Si", 0.3333, 0.6667, 0.3845], ["Si", 0.3333, 0.1667, 0.3845], ["Si", 0.5, 0.5, 0.3845], ["Si", 0.6667, 0.8333, 0.3845], ["Si", 0.5, 1.0, 0.3845], ["Si", 0.6667, 0.3333, 0.3845], ["Si", 0.8333, 0.6667, 0.3845], ["Si", 0.8333, 0.1667, 0.3845], ["C", 0.1667, 0.6667, 0.3705], ["C", 0.3333, 0.0, 0.3705], ["C", 0.1667, 0.1667, 0.3705], ["C", 0.3333, 0.5, 0.3705], ["C", 0.5, 0.8333, 0.3705], ["C", 0.5, 0.3333, 0.3705], ["C", 0.6667, 0.6667, 0.3705], ["C", 0.8333, 0.0, 0.3705], ["C", 0.6667, 0.1667, 0.3705], ["C", 0.8333, 0.5, 0.3705], ["C", 0.0, 0.8333, 0.3705], ["C", 0.0, 0.3333, 0.3705], ["H", 0.1667, 0.6667, 0.3468], ["H", 0.3333, 0.0, 0.3468], ["H", 0.1667, 0.1667, 0.3468], ["H", 0.3333, 0.5, 0.3468], ["H", 0.5, 0.8333, 0.3468], ["H", 0.5, 0.3333, 0.3468], ["H", 0.6667, 0.6667, 0.3468], ["H", 0.8333, 0.0, 0.3468], ["H", 0.6667, 0.1667, 0.3468], ["H", 0.8333, 0.5, 0.3468], ["H", 0.0, 0.8333, 0.3468], ["H", 0.0, 0.3333, 0.3468], ["Si", 0.998, 0.4994, 0.9996], ["Si", 0.1744, 0.8386, 0.0014], ["Si", 0.0068, 0.0014, 0.9987], ["Si", 0.1694, 0.3362, 0.9994], ["Si", 0.336, 0.6738, 0.0008], ["Si", 0.345, 0.173, 0.9972], ["Si", 0.5007, 0.5031, 0.9983], ["Si", 0.6746, 0.8344, 0.9987], ["Si", 0.5064, 0.0038, 0.0008], ["Si", 0.6724, 0.3401, 0.0014], ["Si", 0.837, 0.6645, 0.0012], ["Si", 0.8355, 0.166, 0.9991], ["C", 0.1673, 0.6676, 0.0138], ["C", 0.3407, 0.0054, 0.0144], ["C", 0.1729, 0.1698, 0.0123], ["C", 0.3343, 0.5044, 0.0133], ["C", 0.5067, 0.8363, 0.0136], ["C", 0.504, 0.3381, 0.0138], ["C", 0.6698, 0.6676, 0.0135], ["C", 0.8388, 0.0018, 0.0133], ["C", 0.6718, 0.1703, 0.0134], ["C", 0.837, 0.5018, 0.0157], ["C", 0.0041, 0.8349, 0.0138], ["C", 0.0015, 0.333, 0.0131], ["Si", 0.1664, 0.6665, 0.0559], ["Si", 0.3349, 0.0016, 0.0559], ["Si", 0.1679, 0.1672, 0.055], ["Si", 0.3334, 0.5005, 0.0555], ["Si", 0.5014, 0.8336, 0.0558], ["Si", 0.5001, 0.334, 0.0555], ["Si", 0.6669, 0.6666, 0.0555], ["Si", 0.8345, 0.0003, 0.0554], ["Si", 0.6675, 0.1672, 0.0558], ["Si", 0.8338, 0.5004, 0.0566], ["Si", 0.0006, 0.8339, 0.0558], ["Si", 0.0001, 0.3328, 0.0554], ["C", 0.1667, 0.5, 0.0697], ["C", 0.3333, 0.8333, 0.0697], ["C", 0.1667, 1.0, 0.0697], ["C", 0.3333, 0.3333, 0.0697], ["C", 0.5, 0.6667, 0.0697], ["C", 0.5, 0.1667, 0.0697], ["C", 0.6667, 0.5, 0.0697], ["C", 0.8333, 0.8333, 0.0697], ["C", 0.6667, 1.0, 0.0697], ["C", 0.8333, 0.3333, 0.0697], ["C", 0.0, 0.6667, 0.0697], ["C", 0.0, 0.1667, 0.0697], ["Si", 0.1667, 0.5, 0.1117], ["Si", 0.3333, 0.8333, 0.1117], ["Si", 0.1667, 1.0, 0.1117], ["Si", 0.3333, 0.3333, 0.1117], ["Si", 0.5, 0.6667, 0.1117], ["Si", 0.5, 0.1667, 0.1117], ["Si", 0.6667, 0.5, 0.1117], ["Si", 0.8333, 0.8333, 0.1117], ["Si", 0.6667, 1.0, 0.1117], ["Si", 0.8333, 0.3333, 0.1117], ["Si", 0.0, 0.6667, 0.1117], ["Si", 0.0, 0.1667, 0.1117], ["C", 0.1667, 0.6667, 0.1257], ["C", 0.3333, 0.0, 0.1257], ["C", 0.1667, 0.1667, 0.1257], ["C", 0.3333, 0.5, 0.1257], ["C", 0.5, 0.8333, 0.1257], ["C", 0.5, 0.3333, 0.1257], ["C", 0.6667, 0.6667, 0.1257], ["C", 0.8333, 0.0, 0.1257], ["C", 0.6667, 0.1667, 0.1257], ["C", 0.8333, 0.5, 0.1257], ["C", 0.0, 0.8333, 0.1257], ["C", 0.0, 0.3333, 0.1257], ["Si", 0.1667, 0.6667, 0.1676], ["Si", 0.3333, 0.0, 0.1676], ["Si", 0.1667, 0.1667, 0.1676], ["Si", 0.3333, 0.5, 0.1676], ["Si", 0.5, 0.8333, 0.1676], ["Si", 0.5, 0.3333, 0.1676], ["Si", 0.6667, 0.6667, 0.1676], ["Si", 0.8333, 0.0, 0.1676], ["Si", 0.6667, 0.1667, 0.1676], ["Si", 0.8333, 0.5, 0.1676], ["Si", 0.0, 0.8333, 0.1676], ["Si", 0.0, 0.3333, 0.1676], ["C", 1.0, 0.5, 0.1814], ["C", 0.1667, 0.8333, 0.1814], ["C", 0.0, 0.0, 0.1814], ["C", 0.1667, 0.3333, 0.1814], ["C", 0.3333, 0.6667, 0.1814], ["C", 0.3333, 0.1667, 0.1814], ["C", 0.5, 0.5, 0.1814], ["C", 0.6667, 0.8333, 0.1814], ["C", 0.5, 1.0, 0.1814], ["C", 0.6667, 0.3333, 0.1814], ["C", 0.8333, 0.6667, 0.1814], ["C", 0.8333, 0.1667, 0.1814], ["Si", 1.0, 0.5, 0.2234], ["Si", 0.1667, 0.8333, 0.2234], ["Si", 0.0, 0.0, 0.2234], ["Si", 0.1667, 0.3333, 0.2234], ["Si", 0.3333, 0.6667, 0.2234], ["Si", 0.3333, 0.1667, 0.2234], ["Si", 0.5, 0.5, 0.2234], ["Si", 0.6667, 0.8333, 0.2234], ["Si", 0.5, 1.0, 0.2234], ["Si", 0.6667, 0.3333, 0.2234], ["Si", 0.8333, 0.6667, 0.2234], ["Si", 0.8333, 0.1667, 0.2234], ["C", 0.1667, 0.6667, 0.2374], ["C", 0.3333, 0.0, 0.2374], ["C", 0.1667, 0.1667, 0.2374], ["C", 0.3333, 0.5, 0.2374], ["C", 0.5, 0.8333, 0.2374], ["C", 0.5, 0.3333, 0.2374], ["C", 0.6667, 0.6667, 0.2374], ["C", 0.8333, 0.0, 0.2374], ["C", 0.6667, 0.1667, 0.2374], ["C", 0.8333, 0.5, 0.2374], ["C", 0.0, 0.8333, 0.2374], ["C", 0.0, 0.3333, 0.2374], ["H", 0.1667, 0.6667, 0.2612], ["H", 0.3333, 0.0, 0.2612], ["H", 0.1667, 0.1667, 0.2612], ["H", 0.3333, 0.5, 0.2612], ["H", 0.5, 0.8333, 0.2612], ["H", 0.5, 0.3333, 0.2612], ["H", 0.6667, 0.6667, 0.2612], ["H", 0.8333, 0.0, 0.2612], ["H", 0.6667, 0.1667, 0.2612], ["H", 0.8333, 0.5, 0.2612], ["H", 0.0, 0.8333, 0.2612], ["H", 0.0, 0.3333, 0.2612], ["O", 0.3051, 0.5551, 0.9116], ["N", 0.0126, 0.9916, 0.9599], ["O", 0.8237, 0.6577, 0.6446], ["O", 0.5081, 0.5889, 0.7612], ["Zr", 0.3816, 0.9292, 0.8729], ["O", 0.2354, 0.2579, 0.8578], ["Al", 0.8373, 0.9946, 0.6643], ["Al", 0.9692, 0.8685, 0.7059], ["O", 0.9973, 0.8428, 0.7454], ["O", 0.8082, 0.032, 0.9129], ["O", 0.5133, 0.9929, 0.9638], ["O", 0.6879, 0.845, 0.6444], ["O", 0.8612, 0.6242, 0.8619], ["O", 0.1566, 0.1151, 0.9118], ["Al", 0.7601, 0.1043, 0.8824], ["O", 0.6118, 0.9297, 0.8], ["Al", 0.1784, 0.1628, 0.6669], ["Al", 0.1154, 0.4485, 0.727], ["N", 0.3059, 0.3139, 0.6935], ["O", 0.1113, 0.0542, 0.7053], ["O", 0.0511, 0.3202, 0.9006], ["O", 0.3366, 0.2511, 0.7568], ["O", 0.0742, 0.5497, 0.8127], ["Al", 0.7257, 0.6006, 0.8908], ["Al", 0.086, 0.2896, 0.8634], ["O", 0.4082, 0.6353, 0.8208], ["O", 0.9706, 0.7751, 0.8105], ["Al", 0.159, 0.8881, 0.8227], ["Al", 0.3121, 0.8269, 0.6627], ["Zr", 0.9354, 0.9084, 0.7824], ["O", 0.3305, 0.966, 0.7549], ["O", 0.6177, 0.0793, 0.7369], ["O", 0.8363, 0.1696, 0.644], ["Al", 0.6429, 0.3695, 0.7063], ["O", 0.8069, 0.3802, 0.6939], ["O", 0.8398, 0.6601, 0.9642], ["Al", 0.4831, 0.1639, 0.6592], ["N", 0.17, 0.9379, 0.8614], ["O", 0.3212, 0.679, 0.646], ["Al", 0.3364, 0.1081, 0.7772], ["Al", 0.6637, 0.2278, 0.7619], ["O", 0.8267, 0.1509, 0.962], ["N", 0.3132, 0.8514, 0.8217], ["O", 0.3011, 0.5609, 0.717], ["O", 0.2016, 0.8578, 0.9654], ["O", 0.4268, 0.1509, 0.8819], ["N", 0.0525, 0.5526, 0.7486], ["O", 0.1675, 0.348, 0.9618], ["Al", 0.2436, 0.1169, 0.8778], ["N", 0.5139, 0.4203, 0.8096], ["O", 0.6965, 0.839, 0.9623], ["O", 0.6147, 0.021, 0.8566], ["N", 0.66, 0.4328, 0.9126], ["Al", 0.5017, 0.421, 0.767], ["O", 0.6368, 0.3099, 0.6442], ["Al", 0.8452, 0.5018, 0.9403], ["O", 0.8995, 0.1762, 0.8547], ["Al", 0.1496, 0.5318, 0.8947], ["Al", 0.4414, 0.0128, 0.7202], ["N", 0.3627, 0.1759, 0.9592], ["O", 0.1961, 0.4734, 0.8544], ["Zr", 0.0373, 0.7579, 0.8903], ["Al", 0.5245, 0.3571, 0.946], ["O", 0.3252, 0.1582, 0.6442], ["O", 0.677, 0.3084, 0.8501], ["O", 0.2191, 0.7041, 0.8722], ["Al", 0.6064, 0.3123, 0.8159], ["O", 0.9355, 0.0906, 0.8011], ["Zr", 0.7653, 0.6155, 0.8239], ["O", 0.9968, 0.7171, 0.6966], ["O", 0.5007, 0.1792, 0.6979], ["N", 0.4828, 0.4953, 0.9606], ["N", 0.8658, 0.7623, 0.9098], ["O", 0.7258, 0.7592, 0.7991], ["N", 0.523, 0.1471, 0.7925], ["O", 0.6929, 0.1853, 0.9075], ["O", 0.4724, 0.9981, 0.6456], ["N", 0.5036, 0.5454, 0.6487], ["O", 0.1741, 0.8355, 0.6439], ["Al", 0.2338, 0.6457, 0.832], ["O", 0.9723, 0.4903, 0.9644], ["Al", 0.2117, 0.2231, 0.7261], ["Zr", 0.0102, 0.1701, 0.9333], ["O", 0.4187, 0.7686, 0.7679], ["Al", 0.8731, 0.5605, 0.6733], ["Al", 0.4371, 0.9221, 0.7893], ["O", 0.1802, 0.3246, 0.6429], ["Al", 0.4487, 0.6864, 0.7367], ["N", 0.837, 0.2643, 0.7797], ["Al", 0.2003, 0.0197, 0.9422], ["Al", 0.8906, 0.2884, 0.6765], ["Al", 0.6842, 0.6736, 0.6669], ["Al", 0.7175, 0.9877, 0.723], ["O", 0.4849, 0.9061, 0.9129], ["O", 0.6801, 0.3616, 0.965], ["O", 0.3353, 0.6834, 0.9634], ["Al", 0.6178, 0.2778, 0.8876], ["O", 0.9605, 0.4911, 0.6467], ["O", 0.5802, 0.817, 0.7155], ["Zr", 0.1365, 0.7556, 0.7319], ["N", 0.3118, 0.8489, 0.7022], ["O", 0.8487, 0.0036, 0.7495], ["Zr", 0.4067, 0.4709, 0.8429], ["Zr", 0.3104, 0.4806, 0.6736], ["Al", 0.9524, 0.4742, 0.7845], ["Al", 0.8412, 0.8173, 0.946], ["O", 0.0674, 0.3893, 0.6904], ["O", 0.6974, 0.5406, 0.6914], ["Al", 0.9403, 0.1787, 0.7664], ["O", 0.0029, 0.5641, 0.9098], ["N", 0.0095, 0.0305, 0.6474], ["Al", 0.5416, 0.7315, 0.7917], ["O", 0.6019, 0.5843, 0.8615], ["O", 0.2415, 0.901, 0.9153], ["O", 0.0989, 0.2854, 0.7454], ["O", 0.7812, 0.466, 0.7986], ["O", 0.8108, 0.8392, 0.6892], ["Al", 0.6585, 0.0364, 0.9356], ["Zr", 0.7558, 0.1121, 0.8184], ["Al", 0.3487, 0.8531, 0.9423], ["O", 0.1711, 0.0212, 0.7961], ["O", 0.8207, 0.1033, 0.6941], ["O", 0.6214, 0.3631, 0.7462], ["Al", 0.3364, 0.5226, 0.9468]]}, "structure_after_r2scan": {"lattice_angstrom": [[9.228, 5.328, 0.0], [-9.228, 5.328, 0.0], [0.0, 0.0, 45.074]], "sites_fractional": [["Si", 0.9909, 0.4984, 0.61], ["Si", 0.1623, 0.8322, 0.608], ["Si", 0.0002, 0.004, 0.6099], ["Si", 0.1663, 0.3314, 0.6068], ["Si", 0.3266, 0.6648, 0.6086], ["Si", 0.3286, 0.1655, 0.6061], ["Si", 0.4988, 0.5088, 0.6112], ["Si", 0.668, 0.8342, 0.6078], ["Si", 0.4946, 0.9972, 0.6073], ["Si", 0.6586, 0.3302, 0.6079], ["Si", 0.8306, 0.6651, 0.6077], ["Si", 0.8321, 0.1672, 0.6076], ["C", 0.1603, 0.6637, 0.5946], ["C", 0.3307, 0.9993, 0.5933], ["C", 0.1645, 0.1654, 0.593], ["C", 0.331, 0.5017, 0.5946], ["C", 0.4972, 0.8315, 0.5953], ["C", 0.4955, 0.3364, 0.5949], ["C", 0.6658, 0.6677, 0.5942], ["C", 0.8323, 0.0013, 0.594], ["C", 0.663, 0.1647, 0.5944], ["C", 0.8271, 0.497, 0.5943], ["C", 0.997, 0.8339, 0.595], ["C", 0.9988, 0.3351, 0.5951], ["Si", 0.1649, 0.6652, 0.5526], ["Si", 0.3328, 0.9998, 0.5518], ["Si", 0.1661, 0.166, 0.5517], ["Si", 0.3333, 0.5005, 0.5525], ["Si", 0.4995, 0.8329, 0.5525], ["Si", 0.4993, 0.3348, 0.5526], ["Si", 0.6664, 0.6664, 0.5524], ["Si", 0.8335, 0.0, 0.5523], ["Si", 0.6658, 0.1659, 0.5522], ["Si", 0.8323, 0.4994, 0.5524], ["Si", 0.9993, 0.8336, 0.5527], ["Si", 0.0001, 0.3343, 0.5526], ["C", 0.1667, 0.5, 0.5383], ["C", 0.3333, 0.8333, 0.5383], ["C", 0.1667, 1.0, 0.5383], ["C", 0.3333, 0.3333, 0.5383], ["C", 0.5, 0.6667, 0.5383], ["C", 0.5, 0.1667, 0.5383], ["C", 0.6667, 0.5, 0.5383], ["C", 0.8333, 0.8333, 0.5383], ["C", 0.6667, 1.0, 0.5383], ["C", 0.8333, 0.3333, 0.5383], ["C", 0.0, 0.6667, 0.5383], ["C", 0.0, 0.1667, 0.5383], ["Si", 0.1667, 0.5, 0.4963], ["Si", 0.3333, 0.8333, 0.4963], ["Si", 0.1667, 1.0, 0.4963], ["Si", 0.3333, 0.3333, 0.4963], ["Si", 0.5, 0.6667, 0.4963], ["Si", 0.5, 0.1667, 0.4963], ["Si", 0.6667, 0.5, 0.4963], ["Si", 0.8333, 0.8333, 0.4963], ["Si", 0.6667, 1.0, 0.4963], ["Si", 0.8333, 0.3333, 0.4963], ["Si", 0.0, 0.6667, 0.4963], ["Si", 0.0, 0.1667, 0.4963], ["C", 0.1667, 0.6667, 0.4823], ["C", 0.3333, 0.0, 0.4823], ["C", 0.1667, 0.1667, 0.4823], ["C", 0.3333, 0.5, 0.4823], ["C", 0.5, 0.8333, 0.4823], ["C", 0.5, 0.3333, 0.4823], ["C", 0.6667, 0.6667, 0.4823], ["C", 0.8333, 0.0, 0.4823], ["C", 0.6667, 0.1667, 0.4823], ["C", 0.8333, 0.5, 0.4823], ["C", 0.0, 0.8333, 0.4823], ["C", 0.0, 0.3333, 0.4823], ["Si", 0.1667, 0.6667, 0.4404], ["Si", 0.3333, 0.0, 0.4404], ["Si", 0.1667, 0.1667, 0.4404], ["Si", 0.3333, 0.5, 0.4404], ["Si", 0.5, 0.8333, 0.4404], ["Si", 0.5, 0.3333, 0.4404], ["Si", 0.6667, 0.6667, 0.4404], ["Si", 0.8333, 0.0, 0.4404], ["Si", 0.6667, 0.1667, 0.4404], ["Si", 0.8333, 0.5, 0.4404], ["Si", 0.0, 0.8333, 0.4404], ["Si", 0.0, 0.3333, 0.4404], ["C", 1.0, 0.5, 0.4266], ["C", 0.1667, 0.8333, 0.4266], ["C", 0.0, 0.0, 0.4266], ["C", 0.1667, 0.3333, 0.4266], ["C", 0.3333, 0.6667, 0.4266], ["C", 0.3333, 0.1667, 0.4266], ["C", 0.5, 0.5, 0.4266], ["C", 0.6667, 0.8333, 0.4266], ["C", 0.5, 1.0, 0.4266], ["C", 0.6667, 0.3333, 0.4266], ["C", 0.8333, 0.6667, 0.4266], ["C", 0.8333, 0.1667, 0.4266], ["Si", 1.0, 0.5, 0.3845], ["Si", 0.1667, 0.8333, 0.3845], ["Si", 0.0, 0.0, 0.3845], ["Si", 0.1667, 0.3333, 0.3845], ["Si", 0.3333, 0.6667, 0.3845], ["Si", 0.3333, 0.1667, 0.3845], ["Si", 0.5, 0.5, 0.3845], ["Si", 0.6667, 0.8333, 0.3845], ["Si", 0.5, 1.0, 0.3845], ["Si", 0.6667, 0.3333, 0.3845], ["Si", 0.8333, 0.6667, 0.3845], ["Si", 0.8333, 0.1667, 0.3845], ["C", 0.1667, 0.6667, 0.3705], ["C", 0.3333, 0.0, 0.3705], ["C", 0.1667, 0.1667, 0.3705], ["C", 0.3333, 0.5, 0.3705], ["C", 0.5, 0.8333, 0.3705], ["C", 0.5, 0.3333, 0.3705], ["C", 0.6667, 0.6667, 0.3705], ["C", 0.8333, 0.0, 0.3705], ["C", 0.6667, 0.1667, 0.3705], ["C", 0.8333, 0.5, 0.3705], ["C", 0.0, 0.8333, 0.3705], ["C", 0.0, 0.3333, 0.3705], ["H", 0.1667, 0.6667, 0.3468], ["H", 0.3333, 0.0, 0.3468], ["H", 0.1667, 0.1667, 0.3468], ["H", 0.3333, 0.5, 0.3468], ["H", 0.5, 0.8333, 0.3468], ["H", 0.5, 0.3333, 0.3468], ["H", 0.6667, 0.6667, 0.3468], ["H", 0.8333, 0.0, 0.3468], ["H", 0.6667, 0.1667, 0.3468], ["H", 0.8333, 0.5, 0.3468], ["H", 0.0, 0.8333, 0.3468], ["H", 0.0, 0.3333, 0.3468], ["Si", 0.9969, 0.4977, 0.9997], ["Si", 0.1731, 0.8358, 0.0015], ["Si", 0.0047, 0.998, 0.9988], ["Si", 0.1676, 0.3334, 0.9996], ["Si", 0.3344, 0.6707, 0.0008], ["Si", 0.3432, 0.1696, 0.9972], ["Si", 0.5, 0.5003, 0.9981], ["Si", 0.6729, 0.8325, 0.9987], ["Si", 0.5048, 0.0008, 0.0007], ["Si", 0.6714, 0.3374, 0.0016], ["Si", 0.8355, 0.6623, 0.0011], ["Si", 0.8347, 0.1639, 0.9992], ["C", 0.1665, 0.6655, 0.0138], ["C", 0.3394, 0.0028, 0.0143], ["C", 0.1715, 0.1674, 0.0122], ["C", 0.3336, 0.5019, 0.0131], ["C", 0.5052, 0.8337, 0.0135], ["C", 0.503, 0.3355, 0.0137], ["C", 0.6686, 0.6658, 0.0133], ["C", 0.8373, 0.9996, 0.0133], ["C", 0.6705, 0.1679, 0.0132], ["C", 0.8358, 0.4999, 0.0156], ["C", 0.003, 0.8323, 0.0138], ["C", 0.0006, 0.3315, 0.013], ["Si", 0.1662, 0.666, 0.0559], ["Si", 0.3348, 0.0012, 0.0559], ["Si", 0.1675, 0.1666, 0.055], ["Si", 0.3332, 0.5002, 0.0555], ["Si", 0.5011, 0.8331, 0.0557], ["Si", 0.5, 0.3336, 0.0555], ["Si", 0.6666, 0.6662, 0.0554], ["Si", 0.8343, 0.9999, 0.0554], ["Si", 0.6672, 0.1667, 0.0557], ["Si", 0.8336, 0.5002, 0.0566], ["Si", 0.0004, 0.8333, 0.0558], ["Si", 0.9998, 0.3326, 0.0554], ["C", 0.1667, 0.5, 0.0697], ["C", 0.3333, 0.8333, 0.0697], ["C", 0.1667, 1.0, 0.0697], ["C", 0.3333, 0.3333, 0.0697], ["C", 0.5, 0.6667, 0.0697], ["C", 0.5, 0.1667, 0.0697], ["C", 0.6667, 0.5, 0.0697], ["C", 0.8333, 0.8333, 0.0697], ["C", 0.6667, 1.0, 0.0697], ["C", 0.8333, 0.3333, 0.0697], ["C", 0.0, 0.6667, 0.0697], ["C", 0.0, 0.1667, 0.0697], ["Si", 0.1667, 0.5, 0.1117], ["Si", 0.3333, 0.8333, 0.1117], ["Si", 0.1667, 1.0, 0.1117], ["Si", 0.3333, 0.3333, 0.1117], ["Si", 0.5, 0.6667, 0.1117], ["Si", 0.5, 0.1667, 0.1117], ["Si", 0.6667, 0.5, 0.1117], ["Si", 0.8333, 0.8333, 0.1117], ["Si", 0.6667, 1.0, 0.1117], ["Si", 0.8333, 0.3333, 0.1117], ["Si", 0.0, 0.6667, 0.1117], ["Si", 0.0, 0.1667, 0.1117], ["C", 0.1667, 0.6667, 0.1257], ["C", 0.3333, 0.0, 0.1257], ["C", 0.1667, 0.1667, 0.1257], ["C", 0.3333, 0.5, 0.1257], ["C", 0.5, 0.8333, 0.1257], ["C", 0.5, 0.3333, 0.1257], ["C", 0.6667, 0.6667, 0.1257], ["C", 0.8333, 0.0, 0.1257], ["C", 0.6667, 0.1667, 0.1257], ["C", 0.8333, 0.5, 0.1257], ["C", 0.0, 0.8333, 0.1257], ["C", 0.0, 0.3333, 0.1257], ["Si", 0.1667, 0.6667, 0.1676], ["Si", 0.3333, 0.0, 0.1676], ["Si", 0.1667, 0.1667, 0.1676], ["Si", 0.3333, 0.5, 0.1676], ["Si", 0.5, 0.8333, 0.1676], ["Si", 0.5, 0.3333, 0.1676], ["Si", 0.6667, 0.6667, 0.1676], ["Si", 0.8333, 0.0, 0.1676], ["Si", 0.6667, 0.1667, 0.1676], ["Si", 0.8333, 0.5, 0.1676], ["Si", 0.0, 0.8333, 0.1676], ["Si", 0.0, 0.3333, 0.1676], ["C", 1.0, 0.5, 0.1814], ["C", 0.1667, 0.8333, 0.1814], ["C", 0.0, 0.0, 0.1814], ["C", 0.1667, 0.3333, 0.1814], ["C", 0.3333, 0.6667, 0.1814], ["C", 0.3333, 0.1667, 0.1814], ["C", 0.5, 0.5, 0.1814], ["C", 0.6667, 0.8333, 0.1814], ["C", 0.5, 1.0, 0.1814], ["C", 0.6667, 0.3333, 0.1814], ["C", 0.8333, 0.6667, 0.1814], ["C", 0.8333, 0.1667, 0.1814], ["Si", 1.0, 0.5, 0.2234], ["Si", 0.1667, 0.8333, 0.2234], ["Si", 0.0, 0.0, 0.2234], ["Si", 0.1667, 0.3333, 0.2234], ["Si", 0.3333, 0.6667, 0.2234], ["Si", 0.3333, 0.1667, 0.2234], ["Si", 0.5, 0.5, 0.2234], ["Si", 0.6667, 0.8333, 0.2234], ["Si", 0.5, 1.0, 0.2234], ["Si", 0.6667, 0.3333, 0.2234], ["Si", 0.8333, 0.6667, 0.2234], ["Si", 0.8333, 0.1667, 0.2234], ["C", 0.1667, 0.6667, 0.2374], ["C", 0.3333, 0.0, 0.2374], ["C", 0.1667, 0.1667, 0.2374], ["C", 0.3333, 0.5, 0.2374], ["C", 0.5, 0.8333, 0.2374], ["C", 0.5, 0.3333, 0.2374], ["C", 0.6667, 0.6667, 0.2374], ["C", 0.8333, 0.0, 0.2374], ["C", 0.6667, 0.1667, 0.2374], ["C", 0.8333, 0.5, 0.2374], ["C", 0.0, 0.8333, 0.2374], ["C", 0.0, 0.3333, 0.2374], ["H", 0.1667, 0.6667, 0.2612], ["H", 0.3333, 0.0, 0.2612], ["H", 0.1667, 0.1667, 0.2612], ["H", 0.3333, 0.5, 0.2612], ["H", 0.5, 0.8333, 0.2612], ["H", 0.5, 0.3333, 0.2612], ["H", 0.6667, 0.6667, 0.2612], ["H", 0.8333, 0.0, 0.2612], ["H", 0.6667, 0.1667, 0.2612], ["H", 0.8333, 0.5, 0.2612], ["H", 0.0, 0.8333, 0.2612], ["H", 0.0, 0.3333, 0.2612], ["O", 0.3015, 0.5405, 0.9113], ["N", 0.0095, 0.9853, 0.9598], ["O", 0.821, 0.6515, 0.6445], ["O", 0.5059, 0.5746, 0.7613], ["Zr", 0.3797, 0.9135, 0.873], ["O", 0.2338, 0.2428, 0.8579], ["Al", 0.8372, 0.9871, 0.6642], ["Al", 0.9692, 0.8595, 0.7057], ["O", 0.9942, 0.8304, 0.7453], ["O", 0.8071, 0.0171, 0.9135], ["O", 0.5116, 0.987, 0.9636], ["O", 0.6888, 0.8396, 0.6443], ["O", 0.8604, 0.6124, 0.8623], ["O", 0.1527, 0.1013, 0.9117], ["Al", 0.7571, 0.0867, 0.8829], ["O", 0.6111, 0.915, 0.8006], ["Al", 0.1787, 0.1574, 0.6663], ["Al", 0.1124, 0.4345, 0.7269], ["N", 0.3041, 0.3051, 0.6932], ["O", 0.1116, 0.0433, 0.7052], ["O", 0.0476, 0.3078, 0.9004], ["O", 0.3348, 0.2369, 0.7567], ["O", 0.0726, 0.5353, 0.8123], ["Al", 0.7235, 0.5886, 0.8906], ["Al", 0.0844, 0.2744, 0.8637], ["O", 0.4067, 0.6197, 0.8208], ["O", 0.9674, 0.7591, 0.8107], ["Al", 0.156, 0.871, 0.8228], ["Al", 0.3088, 0.8199, 0.6622], ["Zr", 0.9337, 0.8939, 0.7826], ["O", 0.3274, 0.952, 0.7546], ["O", 0.6134, 0.063, 0.7368], ["O", 0.834, 0.1633, 0.6441], ["Al", 0.641, 0.36, 0.7063], ["O", 0.8035, 0.37, 0.6935], ["O", 0.8362, 0.6565, 0.9641], ["Al", 0.4817, 0.1578, 0.659], ["N", 0.1673, 0.9229, 0.8614], ["O", 0.318, 0.672, 0.6458], ["Al", 0.3327, 0.0926, 0.7771], ["Al", 0.661, 0.2125, 0.7617], ["O", 0.8276, 0.1467, 0.962], ["N", 0.3111, 0.8358, 0.8219], ["O", 0.2976, 0.5488, 0.7173], ["O", 0.2003, 0.8545, 0.9654], ["O", 0.4248, 0.1352, 0.8822], ["N", 0.0479, 0.5383, 0.7483], ["O", 0.1651, 0.3427, 0.9619], ["Al", 0.2418, 0.1017, 0.8781], ["N", 0.5107, 0.4049, 0.8095], ["O", 0.6929, 0.8377, 0.9619], ["O", 0.6127, 0.006, 0.8569], ["N", 0.6572, 0.4212, 0.9126], ["Al", 0.4992, 0.4067, 0.7671], ["O", 0.6344, 0.3045, 0.644], ["Al", 0.8407, 0.4945, 0.9409], ["O", 0.897, 0.1584, 0.8551], ["Al", 0.1457, 0.5183, 0.8947], ["Al", 0.4378, 1.0, 0.7199], ["N", 0.3601, 0.1705, 0.9591], ["O", 0.1927, 0.4575, 0.854], ["Zr", 0.0346, 0.7465, 0.8907], ["Al", 0.5214, 0.3499, 0.9462], ["O", 0.3249, 0.1534, 0.6439], ["O", 0.6728, 0.2948, 0.8505], ["O", 0.2167, 0.6887, 0.872], ["Al", 0.6027, 0.2962, 0.8161], ["O", 0.9325, 0.0758, 0.8009], ["Zr", 0.7626, 0.5994, 0.8241], ["O", 0.9931, 0.7058, 0.6964], ["O", 0.499, 0.1684, 0.6979], ["N", 0.4816, 0.4901, 0.9604], ["N", 0.8623, 0.7531, 0.9093], ["O", 0.7236, 0.7431, 0.7991], ["N", 0.5199, 0.1315, 0.7924], ["O", 0.6915, 0.1701, 0.9077], ["O", 0.4704, 0.9921, 0.6454], ["N", 0.5026, 0.5421, 0.6486], ["O", 0.1727, 0.8317, 0.6437], ["Al", 0.232, 0.6305, 0.8319], ["O", 0.9713, 0.4884, 0.9644], ["Al", 0.2107, 0.211, 0.7258], ["Zr", 0.0089, 0.1627, 0.9342], ["O", 0.4202, 0.7565, 0.7682], ["Al", 0.869, 0.5506, 0.6726], ["Al", 0.4367, 0.9086, 0.7898], ["O", 0.183, 0.3219, 0.6429], ["Al", 0.446, 0.6726, 0.7369], ["N", 0.834, 0.2488, 0.7796], ["Al", 0.1981, 0.0116, 0.9426], ["Al", 0.8861, 0.2764, 0.6768], ["Al", 0.6831, 0.6672, 0.6669], ["Al", 0.7137, 0.9708, 0.7226], ["O", 0.4828, 0.8918, 0.9132], ["O", 0.6784, 0.3572, 0.9651], ["O", 0.3328, 0.6774, 0.9632], ["Al", 0.6159, 0.2634, 0.8882], ["O", 0.9606, 0.4886, 0.6463], ["O", 0.5757, 0.8002, 0.7149], ["Zr", 0.1325, 0.7416, 0.7314], ["N", 0.3075, 0.8367, 0.7018], ["O", 0.8446, 0.9881, 0.7494], ["Zr", 0.4043, 0.4552, 0.8428], ["Zr", 0.3124, 0.475, 0.6734], ["Al", 0.9491, 0.4594, 0.7844], ["Al", 0.8371, 0.8126, 0.9454], ["O", 0.0621, 0.376, 0.6906], ["O", 0.6942, 0.5308, 0.6913], ["Al", 0.937, 0.1633, 0.7661], ["O", 0.9985, 0.5511, 0.9094], ["N", 0.0095, 0.0273, 0.6473], ["Al", 0.5407, 0.7173, 0.792], ["O", 0.5997, 0.5706, 0.8614], ["O", 0.24, 0.8887, 0.9151], ["O", 0.096, 0.2708, 0.7453], ["O", 0.7781, 0.4498, 0.7991], ["O", 0.811, 0.8319, 0.6893], ["Al", 0.6581, 0.0213, 0.9364], ["Zr", 0.7553, 0.0973, 0.8186], ["Al", 0.3477, 0.8458, 0.9425], ["O", 0.1682, 0.0052, 0.7963], ["O", 0.8164, 0.0914, 0.6943], ["O", 0.6193, 0.3496, 0.7463], ["Al", 0.3341, 0.5157, 0.947]]}, "definitions": "The barrier for holes is the channel's valence edge less the insulator's, and that for electrons is the insulator's conduction edge less the channel's. By our own rule, the glass's valence edge passes over one filled level for every 20 anions, which in oxides usually puts it 0.2 to 0.7 eV under the highest, and with nitrogen can put it further. Its conduction edge passes over up to as many empty levels that are spread over fewer than ten atoms.", "run_times": ["r²SCAN and HSE06 on the channel's crystal (8 atoms): 8 s on 16 vCPUs (Intel Xeon).", "melt, quench and vibrations of the glass with PET-MAD, 6 runs (123 atoms): 2,378 to 3,156 s each on 4 vCPUs (AMD EPYC).", "r²SCAN relaxation of the glass in the DFT code, 6 runs (123 atoms): 131 to 449 s each on 16 vCPUs (Intel Xeon).", "levels of the glass in the DFT code, once with HSE06 and twice with dielectric-dependent PBE0, 6 runs (123 atoms): 229 to 323 s each on 16 vCPUs (Intel Xeon).", "melt and quench of the insulator on the channel with PET-MAD, 10 runs (292 atoms): 984 to 1,915 s each on 16 vCPUs (AMD EPYC, Intel Xeon).", "r²SCAN relaxation of the stack in the DFT code, 10 runs (388 atoms): 193 to 281 s each on 16 vCPUs (Intel Xeon)."]}